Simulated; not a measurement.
{"formula": "SrAu2(SO4)4", "space_group": "C2/c", "property": "Bader charges", "method": {"name": "r²SCAN, with Bader's analysis of the density", "program": "our DFT code", "known_error": "In our tests on over 100 crystals, our DFT code's and VASP's mean charges of an element differed by 0.01 e in the median, and by about 0.3 e at most, in perchlorates, where our DFT code's match a calculation with all the electrons."}, "notes": ["Sites are numbered by element in the order of the structure's list, and are given only where an element's atoms differ by 0.05 e or more.", "A Bader charge is not an oxidation state: in a salt it's usually smaller, and in an alloy it also counts how the atoms share the space.", "Our own script averages the atoms' charges, and gives any maximum of the density on a bond between two like atoms of a non-metal or metalloid to those atoms.", "The values leave out spin–orbit coupling.", "The remaining notes are on the crystal's structure and ground state.", "In our tests on compounds of Rh, Ir, Pd, Pt or Au with oxygen or a halogen, the gap in r²SCAN was typically 30 to 50% narrower than HSE06's, which may itself be too wide."], "structure": {"cell": {"a": 9.8, "b": 15.754, "c": 10.566, "beta": 115.29}, "sites": [["Sr", "4e", 0, 0.371, 0.25], ["Au", "4a", 0, 0, 0], ["Au", "4c", 0.25, 0.25, 0], ["S", "8f", 0.0672, 0.1948, 0.5337], ["S", "8f", 0.2056, 0.4436, 1.005], ["O", "8f", 0.0068, 0.1186, 0.4348], ["O", "8f", 0.0365, 0.2116, 0.8944], ["O", "8f", 0.0584, 0.2643, 0.4418], ["O", "8f", 0.1267, 0.0386, 0.9037], ["O", "8f", 0.1404, 0.428, 0.1013], ["O", "8f", 0.1439, 0.4886, 0.4053], ["O", "8f", 0.1928, 0.3653, 0.9143], ["O", "8f", 0.2119, 0.1768, 0.6465]], "relaxed_in": "r²SCAN", "starting_structure": "a calculated one from the Materials Project"}, "values": {"mean_charges_e": {"Sr": 1.78, "Au": 1.32, "S": 4.05, "O": -1.29}, "charges_of_unlike_sites_e": {"O1": -1.18, "O2": -1.18, "O3": -1.4, "O4": -1.18, "O5": -1.39, "O6": -1.4, "O7": -1.18, "O8": -1.39}, "mean_basin_volumes_Å3": {"Sr": 16.8, "Au": 20.1, "S": 3.6, "O": 16.1}}, "ground_state": {"method": "r²SCAN", "program": "our DFT code", "energy_above_hull_meV_per_atom": 0, "magnetic_order": "none"}, "notes_on_the_results": {"notes": ["The basins leave out 11% of the cell, where the density is under 0.001 electrons per bohr³."]}, "run_times": {"this_property": ["Our DFT code, r²SCAN single point with Bader charges (46 atoms, 63 k-points): 38 s on 16 vCPUs (AMD EPYC)."]}}